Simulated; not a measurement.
{"formula": "Ba2PtAu3Sb4", "space_group": "P-4m2", "property": "Mössbauer parameters", "of": {"nucleus": "197Au"}, "method": {"name": "r²SCAN+rVV10", "program": "dft", "known_error": "Those of linear gold(I) were 11 to 38% too small, and those of square-planar gold(III) up to 1.9 mm/s off, most of all where the measured one is near zero."}, "notes": ["Spin–orbit coupling is left out, which can move the gradients at and beside Pt, Au and Sb. In our tests it moved some heavy elements' by next to nothing, and Bi's in Bi₂Se₃ by over half."], "caution": "Some of these results are doubtful; see the notes after them.", "structure": {"cell": {"a": 4.88, "c": 10.836}, "sites": [["Ba", "2g", 0, 0.5, 0.24], ["Pt", "1a", 0, 0, 0], ["Au", "1b", 0.5, 0.5, 0], ["Au", "2g", 0, 0.5, 0.6317], ["Sb", "1c", 0.5, 0.5, 0.5], ["Sb", "1d", 0, 0, 0.5], ["Sb", "2g", 0, 0.5, 0.8817]], "relaxed_in": "r²SCAN+rVV10", "starting_structure": "a calculated one from the Alexandria database"}, "values": {"sites": {"Au1": {"isomer_shift_mm_per_s": null, "quadrupole_splitting_mm_per_s": -0.45, "Vzz_1e21_V_per_m2": -4.29, "asymmetry": 0, "Vzz_axis": "along c"}, "Au2": {"isomer_shift_mm_per_s": null, "quadrupole_splitting_mm_per_s": -0.72, "Vzz_1e21_V_per_m2": -6.8, "asymmetry": 0.03, "Vzz_axis": "along c (towards a neighbouring Sb)"}}}, "ground_state": {"method": "r²SCAN+rVV10", "program": "dft", "energy_above_hull_meV_per_atom": 110, "magnetic_order": "none"}, "notes_on_the_results": {"notes": ["The parameters are for atoms at rest. Velocities are for the γ ray of 77.3 keV. The splitting has the sign of eQVzz, for the ground level's tabulated quadrupole moment Q of +547 mb (Stone, IAEA, INDC(NDS)-0833, 2021). A site's number counts its element's sites in the structure's order.", "At Au1 the isomer shift comes out as +2.28 mm/s.", "At Au2 the isomer shift comes out as +2.44 mm/s.", "At Au2, a coarser mesh of k-points changes the quadrupole splitting by 0.04 mm/s.", "By Löwdin's projections in the DFT code, Au1's d orbitals hold 9.67 electrons, and dxy + dx²−y² − (dxz + dyz)/2 − dz² is 0.00, with z along the axis of Vzz; Au2's d orbitals hold 9.63 electrons, and dxy + dx²−y² − (dxz + dyz)/2 − dz² is 0.00, with z along the axis of Vzz. These counts move charge from anions to cations, so they compare only between sites with like neighbours, and to about 0.03 electron. A positive imbalance makes Vzz more positive, but uneven p orbitals, which aren't counted, often outweigh it.", "The isomer shift is against a source in Pt, from the density at the nucleus by a straight line that is fitted to the measured shifts of 12 sites. It misses those by nearly a fifth of their range, so the shift isn't given as a value."]}, "run_times": {"this_property": ["r²SCAN+rVV10 single point with electric field gradients (10 atoms, 1,568 k-points): 2.5 min on 4 vCPUs (Intel Xeon).", "r²SCAN+rVV10 single point with electric field gradients on a coarser k-mesh as a check (10 atoms, 726 k-points): 2.0 min on 4 vCPUs (Intel Xeon).", "r²SCAN+rVV10 single point (10 atoms, 384 k-points): 90 s on 4 vCPUs (Intel Xeon).", "Together these used 24 vCPU-minutes."]}}